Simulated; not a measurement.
{"formula": "Sc2GeS4", "space_group": "Pnma", "property": "orbital make-up of the electronic states", "method": {"name": "r²SCAN, with Löwdin's projections of the states", "program": "our DFT code", "known_error": "In our tests on 61 crystals, our DFT code and VASP agreed within 0.05 eV on a centre and 1 point on a share nine times in ten, but another choice of orbitals often changes a share by 10 to 60% of itself, and typically moves a centre by 0.1 eV, or by 0.3 for an early metal's d and 0.7 for a metal's p."}, "notes": ["Our DFT code projects the states on free atoms' orbitals, made orthogonal by Löwdin's method, and our own script averages over energy, so counts and shares are approximate.", "A shell's centre is the mean energy of the middle 80% of its filled states, over all its element's atoms, and its marks are the means around their 10% and 90% points. Its count includes its share of the bonds, so a formally empty shell has one too.", "Energies are from the valence-band top, and states are counted down to −17 eV. A shell may have gaps between its marks, so its centre is a mean and needn't be a level. Weight in a distant band can pull a mark far out, and the centre too.", "The shares of the highest filled and the lowest empty state are means over any states that are degenerate with them. Those within 0.3 eV can differ, since a flatter band nearby can outweigh that state.", "The rest of the states lies in shells that aren't named, such as most elements' outer s, or in no orbital, as between the atoms. Most metals' empty p shells aren't projected on, so their neighbours' counts and shares take in part of that weight.", "The d shell of Sc is wide enough to take in part of the neighbours' states, so its weight in the filled states can be too high.", "The remaining notes are on the crystal's structure and ground state.", "The gap in r²SCAN is typically 20 to 30% too narrow, by our tests."], "structure": {"cell": {"a": 11.869, "b": 3.719, "c": 13.451}, "sites": [["Sc", "4c", 0.0797, 0.25, 0.1195], ["Sc", "4c", 0.0823, 0.25, 0.5863], ["Ge", "4c", 0.3055, 0.25, 0.329], ["S", "4c", 0.0827, 0.25, 0.9255], ["S", "4c", 0.2884, 0.25, 0.6644], ["S", "4c", 0.3784, 0.25, 0.9667], ["S", "4c", 0.4631, 0.25, 0.2204]], "relaxed_in": "r²SCAN", "starting_structure": "a calculated one from the Alexandria database"}, "values": {"filled_shells": {"Sc 3d": {"electrons_per_atom": 1.6, "centre_eV": null, "lower_mark_eV": null, "upper_mark_eV": -1.2}, "Ge 4s": {"electrons_per_atom": 1.9, "centre_eV": -6.33, "lower_mark_eV": -10.9, "upper_mark_eV": -1.0}, "Ge 4p": {"electrons_per_atom": 1.7, "centre_eV": null, "lower_mark_eV": null, "upper_mark_eV": -1.4}, "S 3p": {"electrons_per_atom": 4.7, "centre_eV": -2.53, "lower_mark_eV": -4.6, "upper_mark_eV": -1.1}}, "shares_within_0.3_eV_of_the_valence_band_top_percent": {"S 3p": 67, "Ge 4s": 16, "Ge 4p": 8, "Sc 3d": 6, "the rest": 3}, "shares_within_0.3_eV_of_the_conduction_band_bottom_percent": {"Sc 3d": 65, "Ge 4p": 19, "S 3p": 7, "the rest": 9}, "shares_of_the_highest_filled_state_percent": {"S 3p": 69, "Ge 4s": 20, "Ge 4p": 5, "Sc 3d": 5, "the rest": 2}, "shares_of_the_lowest_empty_state_percent": {"Sc 3d": 61, "Ge 4p": 27, "S 3p": 4, "the rest": 7}}, "ground_state": {"method": "r²SCAN", "program": "our DFT code", "energy_above_hull_meV_per_atom": 78, "magnetic_order": "none"}, "notes_on_the_results": {"notes": ["Part of Sc 3d lies far down, among the s bands, which pull its lower mark down to −9.6 eV, and can pull its centre too, which comes out at −2.95 eV, so neither is given as a value.", "Part of Ge 4p lies far down, among the s bands, which pull its lower mark down to −12.8 eV, and can pull its centre too, which comes out at −4.43 eV, so neither is given as a value."]}, "run_times": {"this_property": ["Our DFT code, r²SCAN single point with density of states (28 atoms, 63 k-points, 375-point k-mesh for the density of states): 56 s on 16 vCPUs (AMD EPYC)."]}}